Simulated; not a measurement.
{"formula": "Ti4MoC4", "space_group": "I4/m", "property": "orbital make-up of the electronic states", "method": {"name": "r²SCAN, with Löwdin's projections of the states", "program": "our DFT code", "known_error": "In our tests on 61 crystals, our DFT code and VASP agreed within 0.05 eV on a centre and 1 point on a share nine times in ten, but another choice of orbitals often changes a share by 10 to 60% of itself, and typically moves a centre by 0.1 eV, or by 0.3 for an early metal's d and 0.7 for a metal's p."}, "notes": ["Our DFT code projects the states on free atoms' orbitals, made orthogonal by Löwdin's method, and our own script averages over energy, so counts and shares are approximate.", "A shell's centre is the mean energy of the middle 80% of its filled states, over all its element's atoms, and its marks are the means around their 10% and 90% points. Its count includes its share of the bonds, so a formally empty shell has one too.", "Energies are from the Fermi level, and states are counted down to −17 eV. A shell may have gaps between its marks, so its centre is a mean and needn't be a level. Weight in a distant band can pull a mark far out, and the centre too.", "Densities of states are of both spins, and are converged to about 5%, except beside narrow peaks and in dips. Those at the Fermi level are averaged over about 0.1 eV, so beside a steep edge they take in its tail.", "The rest of the states lies in shells that aren't named, such as most elements' outer s, or in no orbital, as between the atoms. Most metals' empty p shells aren't projected on, so their neighbours' counts and shares take in part of that weight."], "values": {"filled_shells": {"Ti 3d": {"electrons_per_atom": 2.8, "centre_eV": -2.91, "lower_mark_eV": null, "upper_mark_eV": -0.6}, "Mo 4d": {"electrons_per_atom": 5.0, "centre_eV": -2.93, "lower_mark_eV": null, "upper_mark_eV": -0.4}, "C 2p": {"electrons_per_atom": 3.3, "centre_eV": -3.54, "lower_mark_eV": -5.3, "upper_mark_eV": -1.9}}, "states_at_the_fermi_level_per_eV_per_atom": 0.41, "mean_states_per_eV_per_atom_in_ranges_from_the_fermi_level": {"−1.5 to 0 eV": 0.36, "−0.3 to 0 eV": 0.44, "0 to 0.3 eV": 0.43, "0 to 1.5 eV": 0.36}, "shares_at_the_fermi_level_percent": {"Ti 3d": 53, "Mo 4d": 31, "C 2p": 12, "the rest": 5}, "states_at_the_fermi_level_per_eV_per_atom_of_its_element": {"Ti 3d": 0.49, "Mo 4d": 1.13, "C 2p": 0.11}}, "structure": {"cell": {"a": 6.803, "c": 4.342}, "sites": [["Ti", "8h", 0.189, 0.3909, 0], ["Mo", "2a", 0, 0, 0], ["C", "8h", 0.0979, 0.7023, 0]], "relaxed_in": "r²SCAN", "starting_structure": "a calculated one from the Alexandria database"}, "ground_state": {"method": "r²SCAN", "program": "our DFT code", "energy_above_hull_meV_per_atom": 66, "magnetic_order": "none"}, "notes_on_the_results": {"notes": ["Part of Ti 3d lies far down, among the s bands, which pull its lower mark down to −7.8 eV, so that isn't given as a value.", "Part of Mo 4d lies far down, among the s bands, which pull its lower mark down to −7.5 eV, so that isn't given as a value.", "Within 1.5 eV of the Fermi level the density of states, per eV and atom and averaged over about 0.1 eV, is highest (0.48) at −0.35 eV. Within 1.5 eV of the Fermi level it is lowest (0.23) at +1.20 eV."]}, "run_times": {"this_property": ["Our DFT code, r²SCAN single point with density of states (9 atoms, 10×10×10 k-mesh, 18×18×18 k-mesh for the density of states): 24 s on 16 vCPUs (AMD EPYC)."]}}